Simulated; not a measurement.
{"formula": "Gd2TiO5", "space_group": "Pnma", "property": "band gap and magnetic moments under pressure", "method": {"name": "r²SCAN, from cells of slightly less and more volume with the shape and atoms relaxed, at 0 K", "program": "dft", "known_error": "In our tests of r²SCAN on nine mostly stiff crystals without moments, the gap's dE/d ln V was on average 1.0 eV from the measured one and its dE/dP 7 meV per GPa, though a soft crystal's error per GPa can be many times that, and those tests say nothing of a magnet's slopes."}, "notes": ["The remaining notes are on the crystal's structure and ground state.", "In a wide-gap oxide of Ti, V, Nb, Ta, Mo or W, the gap in r²SCAN is typically 0 to 15% below the measured edge of absorption, by our tests.", "r²SCAN can choose the wrong magnetic order, or give one to a crystal that really has none."], "caution": "Some of these results are doubtful; see the notes after them.", "structure": {"cell": {"a": 10.485, "b": 3.744, "c": 11.337}, "sites": [["Gd", "4c", 0.1118, 0.25, 0.2222], ["Gd", "4c", 0.1368, 0.25, 0.5562], ["Ti", "4c", 0.1769, 0.25, 0.8792], ["O", "4c", 0.0121, 0.25, 0.8448], ["O", "4c", 0.224, 0.25, 0.0405], ["O", "4c", 0.26, 0.25, 0.73], ["O", "4c", 0.2653, 0.25, 0.3819], ["O", "4c", 0.4932, 0.25, 0.1046]], "relaxed_in": "r²SCAN", "starting_structure": "a calculated one from the Materials Project"}, "values": {"gap_slope_with_pressure_meV_per_GPa": 6.2, "gap_slope_with_log_volume_eV": -0.87, "least_direct_gap_slope_with_log_volume_eV": -0.92, "log_moment_slope_with_log_volume": 0.02, "hydrostatic_bulk_modulus_GPa": 141}, "ground_state": {"method": "r²SCAN", "program": "dft", "energy_above_hull_meV_per_atom": 0, "band_gap_eV": 3.76, "magnetic_order": "antiferromagnetic", "kind_of_order_is_decided_in_this_method": false}, "notes_on_the_results": {"notes": ["With 2% less and more volume (steps of 0.02 in ln V), and the shape and atoms relaxed, in the same magnetic order, the pressure changes by +2.94 and −2.70 GPa, which is a bulk modulus of 141 GPa. Each 1% of volume changes a by 0.43%, b by 0.28% and c by 0.28%.", "The r²SCAN gap changes by +18 meV when squeezed and by −17 meV when stretched, so dE/d ln V is −0.87 eV and dE/dP is 6.2 meV per GPa.", "The least direct gap changes by +18 meV when squeezed and by −19 meV when stretched, so its dE/d ln V is −0.92 eV and its dE/dP is 6.5 meV per GPa.", "The integral of the spin density's size, which is 1.76 μB per atom, changes by −0.04% when squeezed and by +0.04% when stretched, so d ln m/d ln V is 0.02.", "A slope of under 1 eV in the volume is within the method's error, so even its sign is unsure.", "The remaining notes are on the crystal's structure and ground state.", "Learned potentials relaxed some other structures of this formula and put them higher, and DFT didn't calculate them, so one may still be lower.", "The magnetic order is undecided, since the lowest states are too close to rank with confidence.", "The gap depends on the order: in r²SCAN and on the same k-points, another state, with a net moment of 3.5 μB per formula unit, has a gap that is 0.05 eV narrower."]}, "run_times": {"this_property": ["r²SCAN relaxation in a fixed cell, 6 runs (32 atoms, 90 k-points, spin-polarised): from 7.4 min (3 steps) to 16 min (8 steps) on 16 vCPUs (AMD EPYC), summing to 68 min.", "r²SCAN single point with band energies, 3 runs (32 atoms, 90 k-points, spin-polarised): from 1.7 min to 4.1 min (both of those: bands at 26 k-points) on 16 vCPUs, summing to 8.9 min.", "Together these used 20 vCPU-hours."]}}